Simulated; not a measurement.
{"formula": "Cs2AcPu3O12", "space_group": "P-1", "property": "magnetic ground state among collinear orders", "method": {"name": "r²SCAN", "program": "dft", "known_error": "On compounds of Ce, Yb and the actinides in our tests, it told rightly whether a magnet has a net moment or is an antiferromagnet in 29 of 41, and gave moments to 30 of 43 that have no magnetic order."}, "notes": ["The moments are spins alone, and a site's is that within a sphere whose radius is about 0.4 of its atom's shortest bond.", "A label such as Pu2 counts that element's sites, in the structure's order.", "The values with spin–orbit coupling rest on a further run, with no atom moved and the spins started along c. All the others leave it out. A small change in an actinide's spin doesn't show that the coupling matters little.", "A partly filled 5f shell has several states in r²SCAN, and a calculation can end in one that is up to 0.1 eV per atom above the lowest, with another gap and another ranking of the magnetic orders. An order of the 5f electrons can distort a crystal far more here than it really does: in our tests it strained a cubic one by 3.5%.", "The moments on plutonium are the spins alone, without the orbital moment, which opposes the spin and is usually as large or larger. The real moments on plutonium, and their order, may be quite different, or they may vanish.", "r²SCAN puts the filled 5f levels of plutonium too high and the empty ones too low, so the real gap may be much wider than r²SCAN's, as it was by 1.5 to 2 eV in our tests of three dioxides.", "With spin–orbit coupling a gap in r²SCAN is usually too narrow, so it needn't be nearer the real one than the gap without."], "caution": "Some of these results are doubtful; see the notes after them.", "structure": {"cell": {"a": 7.205, "b": 7.494, "c": 7.526, "alpha": 64.44, "beta": 65.5, "gamma": 65.16}, "sites": [["Cs", "2i", 0.364, 0.3905, 0.3954], ["Ac", "1a", 0, 0, 0], ["Pu", "1b", 0, 0, 0.5], ["Pu", "1c", 0, 0.5, 0], ["Pu", "1d", 0.5, 0, 0], ["O", "2i", 0.0082, 0.7056, 0.6722], ["O", "2i", 0.1924, 0.6076, 0.9911], ["O", "2i", 0.1938, 0.9871, 0.6133], ["O", "2i", 0.2275, 0.2496, 0.887], ["O", "2i", 0.2316, 0.8902, 0.2488], ["O", "2i", 0.469, 0.8619, 0.8746]], "relaxed_in": "r²SCAN", "starting_structure": "a calculated one from the Alexandria database"}, "values": {"magnetic_order": "ferrimagnetic", "kind_of_order_is_decided_in_this_method": false, "net_moment_μB_per_formula_unit": 3.0, "magnetisation_T": 0.11, "site_moments_μB": {"Pu2": 1.79, "Pu1": -1.03, "Pu3": 1.69, "O1": 0.04, "O4": -0.06, "O6": -0.09, "O2": -0.09, "O3": 0.05}, "with_spin_orbit": {"sizes_of_spin_moments_μB": {"Pu": {"from": 0.94, "to": 1.63}}, "net_spin_moment_μB_per_formula_unit": 2.79}, "without_it_on_the_same_k_points": {"sizes_of_spin_moments_μB": {"Pu": {"from": 1.03, "to": 1.79}}, "net_spin_moment_μB_per_formula_unit": 3.0}, "list_of_orders": [{"order": "spins opposed in none of the Pu2–Pu3 pairs at 3.96 Å, none of the Pu1–Pu3 pairs at 3.99 Å, none of the Pu1–Pu2 pairs at 4.00 Å and all of the Pu2–Pu3 pairs at 6.19 Å", "energy_meV_per_magnetic_atom": -0.4}, {"order": "spins opposed in none of the Pu2–Pu3 pairs at 3.96 Å, all of the Pu1–Pu3 pairs at 3.99 Å, all of the Pu1–Pu2 pairs at 4.00 Å and all of the Pu2–Pu3 pairs at 6.19 Å", "energy_meV_per_magnetic_atom": -0.3}, {"order": "the ground state's order (spins opposed in none of the Pu2–Pu3 pairs at 3.96 Å, all of the Pu1–Pu3 pairs at 3.99 Å, all of the Pu1–Pu2 pairs at 4.00 Å and none of the Pu2–Pu3 pairs at 6.19 Å)", "energy_meV_per_magnetic_atom": -0.2}, {"order": "parallel spins", "energy_meV_per_magnetic_atom": 0}, {"order": "spins opposed in all of the Pu2–Pu3 pairs at 3.96 Å, all of the Pu1–Pu3 pairs at 3.99 Å, none of the Pu1–Pu2 pairs at 4.00 Å and all of the Pu2–Pu3 pairs at 6.19 Å", "energy_meV_per_magnetic_atom": 3.5}]}, "ground_state": {"method": "r²SCAN", "program": "dft", "energy_above_hull_meV_per_atom": 0}, "notes_on_the_results": {"notes": ["By their coarse meshes of k-points, the list's energies can be several meV off.", "The crystal's relaxation moved far from the starting structure.", "The crystal's relaxation began in space group R-3m with 18 atoms in the primitive cell, and didn't keep that symmetry.", "The magnetic order is undecided, since the lowest states are too close to rank with confidence. One of them has opposed spins and no net moment, and the values are for another. Spins are parallel out to 3.96 Å, and opposed in all of the Pu1–Pu3 pairs at 3.99 Å and in all of the Pu1–Pu2 pairs at 4.00 Å.", "No state is clearly lower than this one, of those found from 22 collinear starts. The list's distances and energies, per Pu, are from rougher runs with fewer k-points, on one structure close to the final one. With the two compared states relaxed and with the full k-points, this state lies within 0.1 meV per Pu of parallel spins. The gap depends on the order: in r²SCAN, though on other k-points, another state, with opposed spins and no net moment, has a gap that is about 0.1 eV narrower. In the rougher runs, an opposed order at +2.6 meV per Pu has a gap in r²SCAN that is 0.17 eV wider than parallel spins'. With the full k-points, and relaxed, the order that promised the most (at −0.4 in the rougher runs) lies 0.4 meV per Pu below this state. The list leaves out further states."]}}